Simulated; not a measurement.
{"formula": "AgAuS4", "space_group": "P2/c", "property": "surface energy and band edges", "of": {"face": "(0 1 0)", "termination": "Ag, with 2 S at 0.75 Å beneath it as cut"}, "method": {"name": "r²SCAN on a slab, with HSE06 for the band edges that are marked so", "program": "dft", "known_error": "In our tests on ten faces, ionisation energies were on average 0.4 eV off in HSE06 and 0.8 in r²SCAN, and up to 1.1 and 1.7 too low (MgO), and seven faces' affinities 0.3 and 0.4 eV off on average, and up to 0.9 and 1.2; the surface energy is untested."}, "notes": ["The cut isn't flat, but goes round some atoms.", "The cut breaks 6.8 Ag–S (2.66 Å) bonds per nm², for the two new faces together.", "The slab is bare and stoichiometric. A learned potential (PET-OMat) chose its cut and starting positions, from which r²SCAN relaxed it, with its middle held. A reconstruction may have been missed.", "The values leave out spin–orbit coupling.", "The remaining notes are on the crystal's structure and ground state.", "r²SCAN puts Cu's and Ag's filled d levels too high, so such a compound's gap is typically 0.6 to 1.1 eV too narrow, and can close."], "structure": {"cell": {"a": 8.051, "b": 4.242, "c": 8.661, "beta": 121.95}, "sites": [["Ag", "2e", 0, 0.0151, 0.25], ["Au", "2b", 0.5, 0.5, 0], ["S", "4g", 0.2184, 0.4264, 0.2014], ["S", "4g", 0.2973, 0.1612, 0.0512]], "relaxed_in": "r²SCAN", "starting_structure": "a calculated one from the Open Quantum Materials Database", "slab": {"atoms": 60, "thickness_A": 21.2, "surface_cell": {"a": 8.05, "b": 8.13, "gamma": 64.7}}}, "values": {"surface_energy_J_per_m2": 0.22, "ionisation_energy_eV": 4.92, "electron_affinity_eV": 4.41, "ionisation_energy_hse06_eV": 5.26, "electron_affinity_hse06_eV": 4.24, "gap_at_face_eV": 0.51, "tensile_surface_stress_averaged_over_directions_N_per_m": 0.0, "outer_atoms_move_out_from_slab_middle_A": {"Ag": -0.71}}, "ground_state": {"method": "r²SCAN", "program": "dft", "energy_above_hull_meV_per_atom": 14, "magnetic_order": "none"}, "notes_on_the_results": {"notes": ["Another cut of this face gives 0.3 J/m²."]}, "run_times": {"this_property": ["The learned potential PET-OMat, first guess at the structure, which DFT may not use (12 atoms): 15 s on 4 vCPUs (AMD EPYC).", "The learned potential PET-OMat, screening and relaxations of candidate slabs, 3 runs (at most 128 atoms): from 69 s (1 face) to 6.4 min (14 faces) on 16 vCPUs (AMD EPYC), summing to 9.9 min.", "r²SCAN relaxation in a fixed cell, 9 runs (cell with vacuum): from 15 s (36 atoms, 9 k-points, 5 steps) to 2.9 min (72 atoms, 18 k-points, 8 steps) on 16 vCPUs, summing to 7.6 min.", "r²SCAN single point, 10 runs: from 9 s (48 atoms, 5 k-points, cell with vacuum) to 2.0 min (72 atoms, 39 k-points, cell with vacuum) on 16 vCPUs, summing to 6.3 min.", "r²SCAN single point, 5 runs: from 16 s (12 atoms, 128 k-points) to 24 s (36 atoms, 4 k-points, cell with vacuum) on 4 vCPUs (AMD EPYC), summing to 1.8 min.", "r²SCAN single point with band energies, 4 runs (cell with vacuum): from 60 s (60 atoms, 16 k-points, bands at 20 k-points) to 2.0 min (72 atoms, 39 k-points, bands at 15 k-points) on 16 vCPUs (AMD EPYC), summing to 5.5 min.", "r²SCAN single point with band energies, 2 runs (12 atoms, bands at 1 k-point): 11 s (80 k-points) and 13 s (64 k-points) on 4 vCPUs (AMD EPYC).", "HSE06 single point with band energies (12 atoms, 64 k-points, bands at 6 k-points): 27 s on 16 vCPUs (AMD EPYC).", "HSE06 single point, 4 runs (cell with vacuum): from 47 s (36 atoms, 4 k-points) to 1.8 min (48 atoms, 5 k-points) on 16 vCPUs, summing to 4.7 min.", "Together these used 9.3 vCPU-hours.", "These runs were for 4 cuts of its faces together."]}}